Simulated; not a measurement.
{"formula": "LaFe", "space_group": "R-3m", "property": "magnetocrystalline anisotropy and orbital moments", "method": {"name": "r²SCAN with spin–orbit coupling, in the projected form, by second variation, summed by tetrahedra", "program": "dft", "known_error": "On 20 ferromagnetic metals in our tests, given their measured structures and orders, it had the measured easy direction for 16 and the anisotropy constant within a factor of two for 10, but another order can reverse its sign. r²SCAN has no unique form for spins that can tilt. On 60 random magnets with small cells, in the DFT code but with smearing, older PAW data and coarser k-meshes, the spin–orbit part in its multicollinear form, which we trust less, differed from the projected form's by a median of 21%, and had the other sign for 6. In the projected form, second variation came within 10% of self-consistent runs for 56 of the 58 of those that had both."}, "notes": ["These values belong to the calculated collinear order, which may well not be the real one, and another order would have others.", "The anisotropy is for 0 K, and includes the dipolar energy. We haven't tested the orbital moments against measurements.", "The remaining notes are on the crystal's structure and ground state.", "r²SCAN puts the magnetic metals Cr, Fe and Co too low in energy beside many of their compounds, so one that has been made can seem unstable, most of all where that element is among its competing phases.", "r²SCAN+rVV10 can give a metal moments that are too large, or that the real one lacks, and can choose the wrong order."], "caution": "The crystal's structure or ground state is in some doubt; see the notes after the results.", "values": {"anisotropy_constant_MJ_per_m3": -0.76, "anisotropy_energy_meV_per_magnetic_atom": -0.23, "easy_plane_at_right_angles_to": "c", "direction_is_clear_of_the_k_point_error": true, "orbital_moments_μB": {"spins along c": {"La": -0.011, "Fe": 0.037}, "spins along a": {"La": -0.016, "Fe": 0.043}}}, "structure": {"cell": {"a": 4.206, "c": 19.065}, "sites": [["La", "6c", 0, 0, 0.0963], ["Fe", "6c", 0, 0, 0.3234]], "relaxed_in": "r²SCAN+rVV10", "starting_structure": "a calculated one from the Alexandria database"}, "ground_state": {"method": "r²SCAN+rVV10", "program": "dft", "energy_above_hull_meV_per_atom": 224, "magnetic_order": "antiferromagnetic"}, "notes_on_the_results": {"notes": ["In the calculated order, spins are parallel out to 6.44 Å, and opposed in all of the Fe–Fe pairs at 6.45 Å and in all at 6.73 Å. The real crystal's pattern can be another.", "Spin–orbit coupling is added to the collinear state by second variation. In r²SCAN the spin moments within atomic spheres are La ±0.25, Fe ±2.55 μB.", "The spins lie in the plane at right angles to c. Along c they cost 0.232 meV per magnetic atom more, so K = −0.76 MJ/m³, to within about 0.04 from the k-points and how they are summed.", "In meV per magnetic atom, the energy along a less that along c is made of −0.124 from spin–orbit coupling in second variation with smearing, −0.025 from removing the smearing and −0.083 from the dipolar fields between the atoms (without a sample's shape). Half the change in each element's spin–orbit energy is La −0.122, Fe +0.010. That splits what two elements cause together equally between them, and would add up to the first part if second order were exact.", "Orbital moments are means over a site's atoms, projected on orthogonalised (Löwdin) atomic orbitals, in second variation, and positive where parallel to the atom's spin.", "The dipolar part is summed over the spin density of the run without spin–orbit coupling. It leaves out each atom's field on itself, taking an atom to be all the points that lie nearest to it. With touching spheres as the atoms, it would be −0.085 meV per magnetic atom, in place of −0.083.", "In its projected form, r²SCAN sees the spin density only along the direction that is being tested, so a tilt of the spins away from that direction has no exchange field.", "The finest k-mesh has 1,568 points. The directions' energies are summed on it by tetrahedra, which have no smearing but converge more slowly with the k-mesh. The density, the spin and orbital moments and the elements' shares have a Gaussian smearing of 0.1 eV. The PAW data and the cutoff, of 561 eV, are the defaults of the DFT code.", "The remaining notes are on the crystal's structure and ground state.", "The crystal's relaxation moved far from the starting structure.", "The crystal's strongest bonds, judged by their lengths, formed layers before its relaxation, and now form a three-dimensional network."]}, "run_times": {"this_property": ["r²SCAN single point (8 atoms, 196 k-points, spin-polarised): 36 s on 4 vCPUs (Intel Xeon).", "NumPy and SciPy, dipolar sum over the spin density: 7 s on 4 vCPUs (Intel Xeon).", "r²SCAN single point with force-theorem magnetic anisotropy, continued from the converged state, 2 runs (8 atoms, 196 k-points, spin-polarised): 1.9 min and 7.8 min (1,568-point k-mesh for the non-self-consistent bands) on 4 vCPUs (Intel Xeon).", "Together these used 41 vCPU-minutes."]}}